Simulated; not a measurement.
{"formula": "Cr4Se3S3", "space_group": "R3", "property": "magnetic ordering temperature, exchange couplings and magnons", "method": {"name": "r²SCAN fit to collinear orders' energies, with a classical Monte Carlo", "program": "The DFT code and UppASD 6.0.2", "known_error": "On insulators in our tests, it came within a quarter of the measured ordering temperature for 8 of 17, and was mostly too high."}, "notes": ["The couplings are from the energies of collinear orders, with the relaxed crystal held. 22 runs were made, in cells of up to 20 atoms. The k-meshes have 50 to 100 points.", "The magnons are from linear spin-wave theory without anisotropy.", "The Curie–Weiss temperature is much rougher than an ordering temperature, and can have the wrong sign where couplings compete.", "A coupling's neighbours are the number of such pairs that an atom of its first site has, on average.", "With the same couplings, quantum spins S would have mean-field and Curie–Weiss temperatures (S + 1)/S times as large as these classical ones.", "For Cr, Mn, Fe and Ni, r²SCAN's couplings are about 1.2 to 2.2 times too strong (judging by Alaei et al., arXiv:2504.15764). Classical spins order too low, which partly hides that in the temperature.", "An element's sites are numbered as they come in the structure.", "The remaining notes are on the crystal's structure and ground state.", "r²SCAN can choose the wrong magnetic order, or give one to a crystal that really has none."], "caution": "Some of these results are doubtful; see the notes after them.", "values": {"neel_temperature_K": 90, "mean_field_temperature_K": 284, "curie_weiss_temperature_K": 8.1, "model_keeps_the_order": true, "magnon_bandwidth_meV": 52, "fastest_magnon_speed_km_per_s": 4.5, "slowest_magnon_speed_km_per_s": 3.4, "mean_spins_with_what_they_induce_μB": {"Cr1": 3.0, "Cr2": 3.0, "Cr3": 3.0, "Cr4": 3.0}, "chief_couplings": [{"pair": "Cr1–Cr2", "distance_Å": 2.84, "neighbours": 1, "spins": "opposed", "J_meV": -56.5}, {"pair": "Cr1–Cr2", "distance_Å": 4.58, "neighbours": 3, "spins": "parallel", "J_meV": 4.6}, {"pair": "Cr2–Cr3", "distance_Å": 3.19, "neighbours": 1, "spins": "parallel", "J_meV": 16.4}, {"pair": "Cr2–Cr3", "distance_Å": 4.37, "neighbours": 3, "spins": "opposed", "J_meV": 4.1}, {"pair": "Cr3–Cr4", "distance_Å": 3.53, "neighbours": 3, "spins": "opposed", "J_meV": -3.0}, {"pair": "Cr1–Cr3", "distance_Å": 3.54, "neighbours": 3, "spins": "parallel", "J_meV": 5.4}, {"pair": "Cr2–Cr4", "distance_Å": 4.42, "neighbours": 3, "spins": "parallel", "J_meV": 2.5}, {"pair": "Cr2–Cr4", "distance_Å": 4.7, "neighbours": 3, "spins": "opposed", "J_meV": 1.1}]}, "structure": {"cell": {"a": 6.117, "c": 17.286}, "sites": [["Cr", "3a", 0, 0, -0.0104], ["Cr", "3a", 0, 0, 0.1542], ["Cr", "3a", 0, 0, 0.3385], ["Cr", "3a", 0, 0, 0.6667], ["Se", "9b", 0.0042, 0.6576, 0.9127], ["S", "9b", 0.0166, 0.345, 0.7394]], "relaxed_in": "r²SCAN", "starting_structure": "a calculated one from the Materials Project"}, "ground_state": {"method": "r²SCAN", "program": "dft", "energy_above_hull_meV_per_atom": 11, "magnetic_order": "antiferromagnetic"}, "notes_on_the_results": {"notes": ["They are fitted to E = −Σ J e·e over pairs of unit vectors, so a positive J favours parallel spins. There are 16 couplings, out to 6.1 Å, which take in those of longer bonds. Of the couplings, 8 are too small to tell from none, and taken as none. The fit misses the energies by 1.1 meV per spin, where those energies span 52 meV per spin. So large a misfit could hide weak couplings that matter, so the results are rough.", "All of one atom's couplings add up to: Cr1 +86.6, Cr2 +78.6, Cr3 +29.3, Cr4 +13.3 meV. In such a sum each counts as positive where it favours this order. In the model, parallel spins lie 25 meV per spin above this order, with the structure held.", "In the model this order is stable against every small turn, so no spiral, canting or other order lies lower.", "The remaining notes are on the crystal's structure and ground state.", "Against the structure on which the magnetic orders were first compared, the lowest one's relaxation shifts atoms by up to 0.06 Å.", "Without a U, the gap in r²SCAN of a compound with moments on an open d shell can be several times too narrow."]}, "run_times": {"this_property": ["r²SCAN single point, 14 runs (20 atoms, spin-polarised): from 8 s (50 k-points) to 38 s (60 k-points) on 16 vCPUs (AMD EPYC), summing to 4.5 min.", "r²SCAN single point, 8 runs (10 atoms, 100 k-points, spin-polarised): 16 to 24 s each on 4 vCPUs (AMD EPYC), summing to 2.6 min.", "UppASD, classical Heisenberg Monte Carlo temperature scan with the model's ground state and spin waves (8 spins and 40 couplings per cell, supercells of some thousands of spins): 17 s on 16 vCPUs (Intel Xeon).", "Together these used 87 vCPU-minutes."]}}